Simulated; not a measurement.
{"formula": "Sc4Co2RhGa", "space_group": "R-3m", "property": "orbital make-up of the electronic states", "method": {"name": "r²SCAN, with Löwdin's projections of the states", "program": "our DFT code", "known_error": "In our tests on 61 crystals, our DFT code and VASP agreed within 0.05 eV on a centre and 1 point on a share nine times in ten, but another choice of orbitals often changes a share by 10 to 60% of itself, and typically moves a centre by 0.1 eV, or by 0.3 for an early metal's d and 0.7 for a metal's p."}, "notes": ["Our DFT code projects the states on free atoms' orbitals, made orthogonal by Löwdin's method, and our own script averages over energy, so counts and shares are approximate.", "A shell's centre is the mean energy of the middle 80% of its filled states, over all its element's atoms, and its marks are the means around their 10% and 90% points. Its count includes its share of the bonds, so a formally empty shell has one too.", "Energies are from the Fermi level, and states are counted down to −12 eV, or −17 for Sc 3d, Ga 4s and Ga 4p. A shell may have gaps between its marks, so its centre is a mean and needn't be a level. Weight in a distant band can pull a mark far out, and the centre too.", "Densities of states are of both spins, and are converged to about 5%, except beside narrow peaks and in dips. Those at the Fermi level are averaged over about 0.1 eV, so beside a steep edge they take in its tail.", "The rest of the states lies in shells that aren't named, such as most elements' outer s, or in no orbital, as between the atoms. Most metals' empty p shells aren't projected on, so their neighbours' counts and shares take in part of that weight.", "The d shell of Sc is wide enough to take in part of the neighbours' states, so its weight in the filled states and at the Fermi level can be too high.", "The remaining notes are on the crystal's structure and ground state.", "r²SCAN puts the magnetic metals Cr, Fe and Co too low in energy beside many of their compounds, so one that has been made can seem unstable, most of all where that element is among its competing phases.", "r²SCAN can give a metal moments that are too large, or that the real one lacks, and can choose the wrong order."], "structure": {"cell": {"a": 4.562, "c": 22.425}, "sites": [["Sc", "6c", 0, 0, 0.1215], ["Sc", "6c", 0, 0, 0.3725], ["Co", "6c", 0, 0, 0.2481], ["Rh", "3a", 0, 0, 0], ["Ga", "3b", 0, 0, 0.5]], "relaxed_in": "r²SCAN", "starting_structure": "a calculated one from the Alexandria database"}, "values": {"filled_shells": {"Sc 3d": {"electrons_per_atom": 1.9, "centre_eV": -1.9, "lower_mark_eV": -3.9, "upper_mark_eV": -0.4}, "Co 3d": {"electrons_per_atom": 7.8, "centre_eV": -1.93, "lower_mark_eV": -3.2, "upper_mark_eV": -1.0}, "Rh 4d": {"electrons_per_atom": 8.4, "centre_eV": -2.78, "lower_mark_eV": -3.6, "upper_mark_eV": -1.7}, "Ga 4s": {"electrons_per_atom": 1.3, "centre_eV": -6.57, "lower_mark_eV": -7.6, "upper_mark_eV": -3.4}, "Ga 4p": {"electrons_per_atom": 2.9, "centre_eV": -2.17, "lower_mark_eV": -4.3, "upper_mark_eV": -0.6}}, "states_at_the_fermi_level_per_eV_per_atom": 0.27, "mean_states_per_eV_per_atom_in_ranges_from_the_fermi_level": {"−1.5 to 0 eV": 1.05, "−0.3 to 0 eV": 0.49, "0 to 0.3 eV": 0.29, "0 to 1.5 eV": 0.56}, "shares_at_the_fermi_level_percent": {"Sc 3d": 49, "Co 3d": 15, "Ga 4p": 7, "Rh 4d": 3, "Ga 4s": 1, "the rest": 24}, "states_at_the_fermi_level_per_eV_per_atom_of_its_element": {"Sc 3d": 0.27, "Co 3d": 0.17, "Rh 4d": 0.067, "Ga 4s": 0.017, "Ga 4p": 0.16}}, "ground_state": {"method": "r²SCAN", "program": "our DFT code", "energy_above_hull_meV_per_atom": 17, "magnetic_order": "antiferromagnetic"}, "notes_on_the_results": {"notes": ["Within 1.5 eV of the Fermi level the density of states, per eV and atom and averaged over about 0.1 eV, is highest (2.23) at −1.20 eV. It stays above half of that from −1.48 to −0.93 eV. Within 1.5 eV of the Fermi level it is lowest (0.25) at +0.05 eV."]}, "run_times": {"this_property": ["Our DFT code, r²SCAN single point with density of states (16 atoms, 9×9×9 k-mesh, 17×17×17 k-mesh for the density of states, spin-polarised): 11 min on 16 vCPUs (AMD EPYC)."]}}